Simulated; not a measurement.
{"formula": "AgZnF6", "space_group": "P-31c", "property": "a calculation that gave no result", "of": {"calculation": "the phonons' Boltzmann equation", "settings": {"functional": "r2SCAN", "temperature": 300, "grain": 100}}, "method": {"name": "the phonons' Boltzmann equation, for the crystal as relaxed in r²SCAN", "program": "dft"}, "notes": ["The remaining notes are on the crystal's structure and ground state.", "r²SCAN can choose the wrong magnetic order, or give one to a crystal that really has none."], "caution": "The crystal's structure or ground state is in some doubt; see the notes after the results.", "structure": {"cell": {"a": 4.95, "c": 9.388}, "sites": [["Ag", "2b", 0, 0, 0], ["Zn", "2c", "1/3", "2/3", 0.25], ["F", "12i", 0.0171, 0.3345, 0.1249]], "relaxed_in": "r²SCAN", "starting_structure": "a calculated one from the Alexandria database"}, "ground_state": {"method": "r²SCAN", "program": "dft", "energy_above_hull_meV_per_atom": 7, "magnetic_order": "antiferromagnetic"}, "notes_on_the_results": {"notes": ["The conductivity isn't settled, since in 2 of the first 2 pairs of displaced supercells the electrons settled with other magnetic moments than the crystal's at rest.", "The remaining notes are on the crystal's structure and ground state.", "In its magnetic order, a distortion strains the crystal by up to 1.2% and shifts atoms by up to 0.09 Å, which is averaged out in the structure that is given.", "Without a U, the gap in r²SCAN of a compound with moments on an open d shell can be several times too narrow."]}, "run_times": {"this_calculation": ["Drawing of randomly displaced supercells: 3 s on 4 vCPUs (AMD EPYC).", "r²SCAN single point, 4 runs (spin-polarised): from 2.2 min (96 atoms, 18 k-points) to 6.4 min (160 atoms, 9 k-points) on 16 vCPUs (Intel Xeon), summing to 16 min.", "Together these used 4.3 vCPU-hours."]}}